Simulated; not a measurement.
{"formula": "SrGeF", "space_group": "R-3m", "property": "band gap", "method": {"name": "HSE06, without phonons or spin–orbit coupling, but for the values that name the coupling", "program": "dft", "known_error": "In our tests on 150 semiconductors to which it gave 1 to 4 eV, HSE06 missed the measured gap by 0.3 eV on average, and was up to about 1 eV too narrow in ionic ones."}, "notes": ["Coordinates of k are in the reciprocal axes of the conventional cell."], "values": {"band_gap_eV": 1.09, "gap_type": "direct", "valence_top_at": "zone-boundary point k = (0, 0, 1.5)", "conduction_bottom_at": "zone-boundary point k = (0, 0, 1.5)", "least_direct_gap_eV": 1.09, "band_gap_with_spin_orbit_eV": 1.09}, "structure": {"cell": {"a": 4.085, "c": 25.956}, "sites": [["Sr", "6c", 0, 0, 0.1017], ["Ge", "6c", 0, 0, 0.3528], ["F", "6c", 0, 0, 0.1978]], "relaxed_in": "r²SCAN", "starting_structure": "a calculated one from the Alexandria database"}, "ground_state": {"method": "r²SCAN", "program": "dft", "energy_above_hull_meV_per_atom": 32, "band_gap_eV": 0.73, "magnetic_order": "none"}, "notes_on_the_results": {"notes": ["Spin–orbit coupling doesn't change the gap in r²SCAN on this structure, and so is taken not to change HSE06's."]}, "run_times": {"this_property": ["HSE06 single point with band energies (6 atoms, 196 k-points, bands at 3 k-points): 18 s on 16 vCPUs (AMD EPYC).", "r²SCAN+SOC single point with band energies (6 atoms, 196 k-points, with a search for the band edges over many further k-points): 8 s on 16 vCPUs (AMD EPYC).", "Together these used 6.9 vCPU-minutes.", "Of these, the runs added for a study of the band edges with spin–orbit coupling (methods run: r²SCAN+SOC) used 2.1 vCPU-minutes.", "A calculation may also rest on runs that weren't added for it."]}}